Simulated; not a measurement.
{"formula": "Li4BiCuO6", "space_group": "C2", "property": "effective masses", "method": {"name": "r²SCAN without spin–orbit coupling or phonons, as the bare bands' conductivity masses, averaged over each edge's carriers at 300 K", "program": "The DFT code and BoltzTraP2 26.3.1"}, "notes": ["A carrier's mass is the harmonic mean over directions.", "The distance to the next band is the least at one k-point, among the states within 0.1 eV of the edge.", "The moments are held in their order, which a real crystal may have lost at 300 K. Another order, even of nearly the same energy, can halve or double a heavy mass.", "The remaining notes are on the crystal's structure and ground state.", "r²SCAN can choose the wrong magnetic order, or give one to a crystal that really has none."], "caution": "Some of these results are doubtful; see the notes after them.", "values": {"electron_mass_mₑ": 11, "electron_masses_by_direction_mₑ": {"along b": 7.2, "at 4° from a": 9.5, "at 4° from the normal to the ab plane": 38}, "electron_density_of_states_mass_mₑ": 17, "effective_density_of_conduction_states_at_300_K_per_cm3": 1.8e+21, "distance_to_the_next_conduction_band_of_its_spin_eV": 0.02, "hole_mass_mₑ": 7.1, "hole_masses_by_direction_mₑ": {"at 11° from a": 4.6, "along b": 6.4, "at 11° from the normal to the ab plane": 21}, "hole_density_of_states_mass_mₑ": 14, "effective_density_of_valence_states_at_300_K_per_cm3": 1.3e+21, "distance_to_the_next_valence_band_of_its_spin_eV": 0.0}, "structure": {"cell": {"a": 5.193, "b": 9.083, "c": 5.151, "beta": 108.58}, "sites": [["Li", "2a", 0, 0, 0], ["Li", "2a", 0, 0.3215, 0], ["Li", "2a", 0, 0.6968, 0], ["Li", "2b", 0, 0.17, 0.5], ["Bi", "2b", 0, 0.5041, 0.5], ["Cu", "2b", 0, 0.8365, 0.5], ["O", "4c", 0.2416, 0.8413, 0.2649], ["O", "4c", 0.2612, 0.4901, 0.2648], ["O", "4c", 0.2271, 0.6758, 0.7389]], "relaxed_in": "r²SCAN", "starting_structure": "a calculated one from the Open Quantum Materials Database"}, "ground_state": {"method": "r²SCAN", "program": "dft", "energy_above_hull_meV_per_atom": 9, "magnetic_order": "antiferromagnetic"}, "notes_on_the_results": {"notes": ["The gap of these bands, 1.47 eV, is well under HSE06's, 2.92, but HSE06 can overstate the gaps of such compounds, so either may be the nearer.", "The magnetic cell is twice as large as the crystal's primitive cell. That folds the bands, so the next band can be the same one, brought from another wavevector.", "The remaining notes are on the crystal's structure and ground state.", "Without a U, the gap in r²SCAN of a compound with moments on an open d shell can be several times too narrow."], "on_the_method": {"known_error": "We have no test on magnets or on bands as narrow as its electrons' and holes', whose masses depend strongly on the functional, and whose real carriers often hop as small polarons."}}, "run_times": {"this_property": ["r²SCAN single point with band energies, 6 runs (24 atoms, 160 k-points, spin-polarised): from 23 s (bands at 2 k-points) to 2.4 min (bands at 320 k-points) on 16 vCPUs, summing to 7.1 min.", "BoltzTraP2, band interpolation and Boltzmann transport (24 atoms, 10 bands, 445 irreducible k-points): 7 s on 4 vCPUs (AMD EPYC).", "Together these used 1.9 vCPU-hours."]}}